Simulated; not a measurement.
{"formula": "C6H4Br2O2S", "space_group": "Cc", "property": "spin–orbit splittings at the band edges", "method": {"name": "r²SCAN with spin–orbit coupling", "program": "dft", "known_error": "In our tests on 11 semiconductors with no atom heavier than tellurium, r²SCAN's split-off energies were typically 5% under the measured ones (in Carrier and Wei, arXiv:cond-mat/0403409), while its gaps are usually too narrow, and its spin splittings have had only one test against measurement (Sakano et al., arXiv:1205.3005)."}, "notes": ["The bands, and so the gap, were made self-consistent with spin–orbit coupling, with no atom moved.", "Coordinates of k are in the reciprocal axes of the conventional cell.", "The remaining notes are on the crystal's structure and ground state.", "In a crystal of molecules, the gap in r²SCAN+rVV10 was typically 35 to 45% narrower than by G₀W₀ in our tests."], "structure": {"cell": {"a": 24.997, "b": 4.95, "c": 15.543, "beta": 123.88}, "sites": [["C", "4a", 0, -0.006, 0], ["C", "4a", 0.0039, 0.2943, 0.3747], ["C", "4a", 0.0537, 0.0414, 0.9994], ["C", "4a", 0.0563, 0.1273, 0.4273], ["C", "4a", 0.1326, 0.3344, 0.7312], ["C", "4a", 0.1455, 0.2639, 0.0324], ["C", "4a", 0.1499, 0.3998, 0.2873], ["C", "4a", 0.1624, -0.0012, 0.5043], ["C", "4a", 0.2406, 0.2267, 0.8362], ["C", "4a", 0.2454, 0.3975, 0.9143], ["C", "4a", 0.2949, 0.0751, 0.8727], ["C", "4a", 0.3031, 0.3681, 0.0076], ["H", "4a", 0.0958, 0.3624, 0.6492], ["H", "4a", 0.1083, 0.3103, 0.2814], ["H", "4a", 0.1157, 0.19, 0.7646], ["H", "4a", 0.1246, 0.405, 0.9673], ["H", "4a", 0.1692, 0.2609, 0.2564], ["H", "4a", 0.1826, 0.1423, 0.5686], ["H", "4a", 0.188, 0.3538, 0.1001], ["H", "4a", 0.1965, 0.0323, 0.9827], ["O", "4a", 0.1002, 0.2211, 0.0611], ["O", "4a", 0.1054, 0.1159, 0.4145], ["O", "4a", 0.1881, 0.2217, 0.7375], ["O", "4a", 0.1974, 0.4371, 0.397], ["S", "4a", 0.3522, 0.1359, 0.0018], ["S", "4a", 0.4511, 0.2501, 0.9116], ["Br", "4a", 0.3094, 0.1633, 0.2944], ["Br", "4a", 0.3287, 0.4484, 0.6299], ["Br", "4a", 0.4824, 0.3454, 0.5902], ["Br", "4a", 0.4875, 0.0491, 0.2741]], "relaxed_in": "r²SCAN+rVV10", "starting_structure": "a measured one from the Crystallography Open Database"}, "values": {"r²SCAN_gap_without_the_coupling_eV": 3.18, "r²SCAN_gap_with_the_coupling_eV": 3.18, "valence_top_at": "near k = (0, 0.5, 0)", "conduction_bottom_at": "zone-boundary point k = (1, 0, 0)", "valence_spin_splitting_meV": 1, "valence_spin_splitting_coefficient_α_eV_Å": "under 0.05", "conduction_spin_splitting_meV": 0, "conduction_spin_splitting_coefficient_α_eV_Å": "under 0.05"}, "ground_state": {"method": "r²SCAN+rVV10", "program": "dft", "energy_above_hull_meV_per_atom": 357, "magnetic_order": "none"}, "notes_on_the_results": {"notes": ["Without the coupling, neither edge is a threefold level that lies clear of the other bands, so no split-off energy is given.", "Spins at the valence edge: the band's two branches lie 1.1 meV apart. The edge lies 0.151 Å⁻¹ from the zone-boundary point k = (0.5, 0.5, 0), where time reversal makes them meet, and under 1 meV higher than the band there. Near that point they have no splitting that is linear in k, or one with a coefficient under 0.05 eV Å. The fit gives about 0.022, which is too small to be resolved here.", "Spins at the conduction edge: the band's two branches lie within 1 meV of each other. Near the zone-boundary point k = (1, 0, 0) they have no splitting that is linear in k, or one with a coefficient under 0.05 eV Å. The fit gives about 0.022, which is too small to be resolved here."]}, "run_times": {"this_property": ["r²SCAN single point, 2 runs (60 atoms): 26 s (24 k-points) and 45 s (48 k-points) on 16 vCPUs (Intel Xeon).", "r²SCAN single point with band energies, 3 runs (60 atoms, 24 k-points): from 48 s (bands at 25 k-points) to 2.5 min (bands at 60 k-points) on 16 vCPUs (Intel Xeon), summing to 4.4 min.", "r²SCAN+SOC single point with band energies (60 atoms, 24 k-points, with a search for the band edges over many further k-points): 4.7 min on 16 vCPUs (Intel Xeon).", "Together these used 2.7 vCPU-hours."]}}